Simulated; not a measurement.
{"formula": "Ti6NiTe2", "space_group": "P-62m", "property": "optical response and colour of a metal", "method": {"name": "r²SCAN", "program": "dft", "known_error": "In our tests on 21 metals, its reflectance near 633 nm missed the measured one by 4 percentage points in the median, but by 19 to 28 in copper, TiN and AuAl₂, and in an earlier test by 38 in VN."}, "notes": ["The spectrum is that of independent particles, without local fields or spin–orbit coupling. The free electrons' damping isn't calculated, but taken as 0.1 eV. The transitions between bands are smeared by 0.1 eV, and their lifetimes, which would smooth peaks and dips, are left out.", "A reflectance is a flat surface's at normal incidence, and the colour is that of its mirror reflection in daylight. They and ε are means over polarisations. The film is free-standing and has that mean ε, and the sunlight is AM1.5G. The sphere is far smaller than the wavelength, and a value for a range is a mean over photon energy. The dip is the lowest clear local minimum from 390 to 750 nm, and its place is only rough.", "The lowest plasmon is taken as the first energy at which ε₁ rises through zero with an ε₂ under 2, or under 5 if that zero is sharp. The strongest peak of energy loss can lie far higher. Over 8 eV ε₁ often grazes zero, so the plasmon can be many eV wide, and another zero could have counted. Its energy hasn't been tested against measurement."], "caution": "Some of these results are doubtful; see the notes after them.", "values": {"unscreened_plasma_energy_of_free_electrons_eV": 2.47, "least_unscreened_plasma_energy_over_polarisations_eV": 0.92, "polarisation_of_plasmon_and_onset": "along c", "lowest_plasmon_eV": 17.82, "interband_onset_eV": null, "reflectance_percent": {"450 nm": 51, "550 nm": 49, "633 nm": 56, "650 nm": 57}, "permittivity_at_633_nm": {"ε1": -1.0, "ε2": 21}, "dip_in_reflectance": {"wavelength_nm": 520, "reflectance_percent": 48}, "interband_ε2": {"0.5 eV": 40, "0.75 eV": 62, "1 eV": 41, "1.25 eV": 35, "1.5 eV": 25, "2 eV": 20, "3 eV": 19, "5 eV": 9.2}, "plasmonic_quality_−ε1/ε2_at_633_nm": 0.05, "colour_CIELAB": {"L*": 76, "a*": 4, "b*": 0, "C*": 4}, "sunlight_absorbed_by_an_opaque_piece_percent": 43, "daylight_through_a_10_nm_film_percent": 25, "width_of_hyperbolic_range_eV": 0.01, "absorption_of_a_small_sphere_in_water_um2_per_um3": {"400 to 700 nm": 13, "700 to 1350 nm": 4.5}, "mean_interband_ε2_from_800_to_2500_nm": 42}, "structure": {"cell": {"a": 7.157, "c": 3.521}, "sites": [["Ti", "3f", 0.3985, 0, 0], ["Ti", "3g", 0.7646, 0, 0.5], ["Ni", "1a", 0, 0, 0], ["Te", "2d", "1/3", "2/3", 0.5]], "relaxed_in": "r²SCAN", "starting_structure": "a calculated one from the Open Quantum Materials Database"}, "ground_state": {"method": "r²SCAN", "program": "dft", "energy_above_hull_meV_per_atom": 0, "magnetic_order": "none"}, "notes_on_the_results": {"notes": ["The free electrons' plasma energy is 2.47 eV (0.9 across c and 4.1 along c). The plasmon is given for light polarised along c, where the crystal conducts best. That polarisation's ε₁ first rises through zero at 0.59 eV, but with an ε₂ of 46 that is too damped to count as a plasmon. The lowest zero that is sharp, or has little loss, is the plasmon at 17.82 eV.", "Up to 8 eV, the mean ε₂ of the transitions between bands has a local peak of 62 at 0.7 eV. For light polarised along c, the ε₂ of the transitions between bands is already over 1 at 0.3 eV, the lowest energy that is looked at, so no onset is given. A clear window, in which it stays under 1 just above the plasmon, is looked for only where the plasmon lies under 5 eV.", "Between 0.5 and 5 eV, a small sphere of it in water absorbs with its most prominent peak at 4.40 eV, where its cross-section for each volume is 59 μm² per μm³ and ε is −1.0 + 7.1i for the polarisation that absorbs most. The sphere's plasmon needs ε₁ near −3.5 and a small ε₂.", "From 4.55 eV to 5.07 eV, ε₁ is negative for one polarisation and positive for another, and that is the widest of several such stretches. But to count as hyperbolic it has to be larger in size than ε₂ in both, and no such range is 0.05 eV wide. Within that stretch it comes nearest at 4.83 eV, where ε is 1.4 + 7.5i across c and −1.3 + 7.7i along c.", "Its free electrons move almost only along one direction. Such a metal often opens a gap by a Peierls distortion, which needs a larger cell or less symmetry than the relaxation allows."]}, "run_times": {"this_property": ["r²SCAN single point with independent-particle optics (9 atoms, 432 k-points, 146 bands, k·p interpolation between the k-points): 81 s on 4 vCPUs (AMD EPYC)."]}}